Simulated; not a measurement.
{"formula": "Ba2HfO4", "space_group": "Pbam", "property": "relaxed structure and formation energy", "method": {"name": "r²SCAN", "program": "dft", "known_error": "On oxides and halides in our tests, it missed measured formation enthalpies by 0.07 eV per atom and volumes by 1% on average. Its competing phases and elements may have used one too. Put on one zero, their energies agreed within 0.13 meV per atom in nine of ten, but about one magnetic run in fifty ended in another state."}, "notes": ["The values with spin–orbit coupling rest on a further run, with no atom moved. All the others leave it out.", "The hull is built from a list of measured and predicted phases of these elements, in the same method. Most of those were relaxed by a learned potential and then loosely by DFT, which in a few left the potential's cell as it was.", "In our tests the cohesive energies of 22 transition metals missed by 0.4 eV per atom on average, and a compound carries its elements' errors in proportion.", "A label such as O1 counts that element's sites, in the structure's order.", "The formation energy is relative to bcc Ba, hcp Hf and O₂ molecules.", "The gap in r²SCAN is typically 20 to 30% too narrow, by our tests."], "caution": "Some of these results are doubtful; see the notes after them.", "values": {"formation_energy_eV_per_atom": -3.278, "energy_above_hull_meV_per_atom": 143, "cohesive_energy_eV_per_atom": 6.39, "band_gap_eV": 3.45, "gap_is_direct": false, "least_direct_gap_eV": 3.49, "density_g_per_cm3": 7.29, "volume_Å3_per_atom": 16.83, "magnetic_order": "none", "formation_energy_with_spin_orbit_eV_per_atom": -3.277, "band_gap_with_spin_orbit_eV": 3.45, "least_direct_gap_with_spin_orbit_eV": 3.49, "dimensions_of_bonding": 3, "is_polar": false, "nearest_neighbours_Å": {"Hf–O": 2.06, "Ba–O": 2.62}, "neighbours": {"Ba": "7 O at 2.62 to 3.07 Å", "Hf": "6 O (2 at 2.06 and 4 at 2.19 Å) [HfO₆ octahedron, angles 77 to 103°]", "O1": "2 Hf at 2.19 Å (103° apart) and 3 Ba (1 at 2.73, 1 at 2.86 and 1 at 3.07 Å)", "O2": "1 Hf at 2.06 Å and 4 Ba (2 at 2.62 and 2 at 2.63 Å)"}, "shortest_distances_of_other_pairs_Å": {"Ba–Ba": 3.42, "Hf–Hf": 3.42, "Ba–Hf": 3.8}, "lowest_mixture_of_other_formulas": [{"formula": "Ba3Hf2O7", "space_group": "I4/mmm", "share_of_atoms": 0.857, "formation_energy_eV_per_atom": -3.521, "structure_is_from": "the Materials Project"}, {"formula": "BaO", "space_group": "Fm-3m", "share_of_atoms": 0.143, "formation_energy_eV_per_atom": -2.759, "structure_is_from": "the Materials Project"}], "energy_above_that_mixture_meV_per_atom": 134}, "structure": {"cell": {"a": 6.434, "b": 10.695, "c": 3.423}, "sites": [["Ba", "4g", 0.0623, 0.3229, 0], ["Hf", "2b", 0, 0, 0.5], ["O", "4g", 0.1966, 0.0477, 0], ["O", "4h", 0.1274, 0.8236, 0.5]], "relaxed_in": "r²SCAN", "before_relaxation": {"source": "a guess, made by putting other elements into a known structure and scaling its cell", "space_group": "Pbam", "cell": {"a": 6.17, "b": 10.645, "c": 3.571}, "sites": [["Ba", "4g", 0.0561, 0.3222, 0], ["Hf", "2b", 0, 0, 0.5], ["O", "4g", 0.2155, 0.0411, 0], ["O", "4h", 0.1393, 0.8136, 0.5]]}}, "notes_on_the_results": {"notes": ["A learned potential took the relaxation's first steps, and DFT finished it. Its relaxation looked for no distortion of lower symmetry, except any that an order of spins or orbitals brings. A separate calculation of its harmonic phonons, in the same method, gave an imaginary mode. That may mean that the crystal would distort at 0 K. These values are for the structure as given.", "Through its 7 O, Ba shares faces with 2 Ba, edges with 3 Ba and 4 Hf, and corners with 6 Ba and 2 Hf. Through its 6 O, Hf shares edges with 8 Ba and 2 Hf, and corners with 4 Ba.", "The crystal lies 143 meV per atom above another structure of this formula, one from the Materials Project in space group I4/mmm. That structure has a formation energy of −3.422 eV per atom and 16.7 Å³ per atom, and is listed with 7 atoms in its primitive cell. On its own mesh of k-points, that structure's gap is 3.9 eV in r²SCAN.", "The relaxed crystal is itself among the listed phases, one built by analogy.", "No moments survive from a start with parallel spins.", "The band gap is indirect, from a point near k = (0.24, 0, 0.49) to Γ. The least direct gap lies at Γ. Here k is in the reciprocal axes of the conventional cell."]}, "run_times": {"relaxation_and_ground_state": ["The learned potential PET-MAD, first guess at the structure, which DFT may not use (14 atoms): 13 s on 4 vCPUs (Intel Xeon).", "r²SCAN single point, 3 runs (14 atoms): from 10 s (24 k-points) to 28 s (162 k-points) on 4 vCPUs, summing to 53 s.", "r²SCAN relaxation (14 atoms, 48 k-points, 5 steps): 14 s on 4 vCPUs (AMD EPYC).", "r²SCAN single point with band energies (14 atoms, 48 k-points, bands at 79 k-points): 9 s on 16 vCPUs (AMD EPYC).", "r²SCAN single point with band energies, 2 runs (14 atoms, 48 k-points): 12 s (bands at 30 k-points) and 16 s (bands at 10 k-points) on 4 vCPUs.", "r²SCAN+SOC single point with band energies (14 atoms, 24 k-points, bands at 11 k-points): 11 s on 16 vCPUs (AMD EPYC).", "Together these used 13 vCPU-minutes."]}}